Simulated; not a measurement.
{"formula": "BaAgBiSe3", "space_group": "P2_1/m", "property": "lattice thermal conductivity", "of": {"temperature_K": 600}, "method": {"name": "the phonons' Boltzmann equation with three-phonon, four-phonon and isotope scattering, and wave-like tunnelling between branches, on forces from r²SCAN+rVV10", "program": "The DFT code, phono3py 4.13 and FourPhonon 1.3, with our own scripts for the force constants", "known_error": "In our tests near 300 K, some in PBEsol, crystals that were too anharmonic for this method or had imaginary modes came out at 0.3 to 4 times the measured value."}, "notes": ["The crystal is taken as perfectly ordered, and any mixing of its elements on one kind of site, as in a solid solution, would usually lower the conductivity, and greatly if their masses differ widely.", "An element's sites are numbered in the order in which the structure lists them.", "Wavevectors q are in the reciprocal axes of the conventional cell.", "The vibrations are calculated without spin–orbit coupling, which can shift them with such heavy atoms.", "The remaining notes are on the crystal's structure and ground state.", "r²SCAN+rVV10 puts Cu's and Ag's filled d levels too high, so such a compound's gap is typically 0.6 to 1.1 eV too narrow, and can close.", "With spin–orbit coupling a gap in r²SCAN+rVV10 is usually too narrow, so it needn't be nearer the real one than the gap without."], "caution": "Some of these results are doubtful; see the notes after them.", "structure": {"cell": {"a": 8.703, "b": 4.304, "c": 9.486, "beta": 105.05}, "sites": [["Ag", "2e", 0.0828, 0.25, 0.0867], ["Ba", "2e", 0.2004, 0.25, 0.7516], ["Bi", "2e", 0.6769, 0.25, 0.6541], ["Se", "2e", 0.1002, 0.25, 0.3778], ["Se", "2e", 0.5547, 0.25, 0.3395], ["Se", "2e", 0.7536, 0.25, 0.9782]], "relaxed_in": "r²SCAN+rVV10", "starting_structure": "a calculated one from the Alexandria database"}, "values": {"conductivity_W_per_m_K": null}, "ground_state": {"method": "r²SCAN+rVV10", "program": "dft", "energy_above_hull_meV_per_atom": 8, "magnetic_order": "none"}, "notes_on_the_results": {"notes": ["The conductivity isn't settled, since in displacements as large as thermal motion's at 600 K the cubic forces are 33.3% of the harmonic ones, and we trust force constants of the lattice at rest only up to 30%. The fitted force constants give no imaginary phonon.", "Its phonons' widths are on average 13.5% of their frequencies, where we trust this perturbation theory only up to 8%. The solution itself came to 0.55 W/(m K), as a mean over directions. That and the figures below may be far off, and count as no values. In our tests, crystals that were too anharmonic mostly came out at 0.4 to 0.9 times their measured conductivities, but CuI at 4 times. The force constants were fitted to the forces in 118 randomly displaced supercells, with Born charges found by perturbation theory with r²SCAN.", "By direction, the solution came to 0.43 W/(m K) along a, 0.72 along b and 0.49 along c, and its principal values are 0.43, 0.50 and 0.72. The lowest lies 9° from a.", "The heat capacity is 1.44 MJ/(m³ K). In displacements as large as classical thermal motion's, the cubic forces are 33% of the harmonic ones. The strongest bonds set that figure, which says little of a loosely held atom. Over all the modes, most of which carry little heat, the phonons' widths are on average 13.5% of their frequencies. Four-phonon collisions make 17% of the scattering of those that carry the heat.", "Half of the heat is carried by phonons below 23 cm⁻¹, and nine tenths below 73, in a spectrum that reaches 179. Half is carried by free paths of over 13 nm, in modes that hold 0.43% of the heat capacity. Half is carried by phonons that are faster than 1.6 km/s, and half by those that live longer than 7.1 ps. These medians follow whichever modes still carry the heat, so more scattering can raise them.", "By frequency, in steps of 20 cm⁻¹ from zero, the shares of the heat are 41, 35, 11, 4, 3 and 3%, with 3% above 120. By branch, counted from the lowest at each wavevector, the first 6 carry 28, 25, 21, 3, 3 and 2%, and the other 30 together 17%.", "These are the 8 modes with the largest shares of the heat on this mesh of 735 wavevectors, each with its number of equivalent wavevectors, its frequency, speed and lifetime, and their joint share: branch 3 at q = (0, 1/15, 0), ×2, 18 cm⁻¹, 3.5 km/s, 17 ps, 3.5%; branch 1 at q = (0, 1/15, 0), ×2, 9 cm⁻¹, 1.8 km/s, 62 ps, 3.3%; branch 3 at q = (1/7, 0, −1/7), ×2, 21 cm⁻¹, 3.0 km/s, 19 ps, 3.1%; branch 2 at q = (0, 0, 1/7), ×2, 9 cm⁻¹, 1.7 km/s, 61 ps, 3.0%; branch 1 at q = (0, 0, 1/7), ×2, 8 cm⁻¹, 1.5 km/s, 75 ps, 3.0%; branch 1 at q = (1/7, 0, 0), ×2, 10 cm⁻¹, 1.7 km/s, 54 ps, 2.8%; branch 3 at q = (0, 1/15, 1/7), ×4, 24 cm⁻¹, 3.2 km/s, 9.4 ps, 2.8%; branch 2 at q = (1/7, 1/15, 0), ×4, 13 cm⁻¹, 1.7 km/s, 30 ps, 2.8%. The modes nearest Γ also stand for the longer waves that the mesh misses, so their shares, and those of the lowest frequencies, depend on the mesh. The four-phonon rates are sampled at random, so the lifetime and share of a mode that is scattered mostly that way can be far off.", "It would be 14% higher without four-phonon scattering, the same with one isotope of each element, and the same by relaxation times. Tunnelling between modes gives 38% of it, or 0.21 W/(m K), which is left out of the shares of the heat above. Our own correction for the longest sound waves, which phono3py's mesh samples poorly, gives 10% of the conductivity. In grains of 100 nm, whose walls scatter every phonon, it is 0.48 W/(m K), or 87% as much. That includes 0.21 W/(m K) of tunnelling, which was calculated again with the walls' scattering added to the modes' widths. Of the heat in those grains, tunnelling aside, half is carried below 26 cm⁻¹ and nine tenths below 85, and the lowest three branches carry 69%. With tunnelling, the conductivity within such a grain is 0.38 W/(m K) along a, 0.64 along b and 0.41 along c. Tunnelling isn't calculated again for the mean values without four-phonon scattering and with one isotope of each element, but is held at 0.21 W/(m K).", "By the fitted force constants, the lowest optical mode at Γ is 32 cm⁻¹, moving the atoms mostly along a, with 44% of its kinetic energy on Ag, 32% on Se (24% on Se3) and 16% on Ba; and the lowest mode of the waves that double the cell, at q = (1/2, 0, 1/2), is 16 cm⁻¹, with 39% of its kinetic energy on Ag, 34% on Se (24% on Se3) and 24% on Bi. Under 40 cm⁻¹ the fit can be off by tens of cm⁻¹, and can hide a weak instability. A mode can be low because its atoms are heavy, so these shares needn't show which atom is held most loosely.", "At 600 K its phonons are strongly damped. Heat then also shifts their frequencies, which is left out, and can change the value by a third or more.", "A separate calculation of its harmonic spectrum, by frozen waves, found no imaginary mode at its own wavevectors."]}, "run_times": {"this_property": ["Drawing of randomly displaced supercells: 2 s on 4 vCPUs (AMD EPYC).", "r²SCAN+rVV10 single point, 122 runs: from 9 s (36 atoms, 8 k-points) to 52 s (60 atoms, 18 k-points) on 16 vCPUs, summing to 39 min.", "r²SCAN DFPT permittivity and Born charges with their ground state (12 atoms, 72 k-points, further k-points of its own for the field's response): 78 s on 16 vCPUs (AMD EPYC).", "phono3py and FourPhonon, phonon Boltzmann transport with three-phonon scattering and randomly sampled four-phonon processes, after a fit of force constants to given forces (12 atoms, 735 three-phonon q-points): 6.2 min on 16 vCPUs (AMD EPYC).", "Together these used 12 vCPU-hours."]}}